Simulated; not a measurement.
{"formula": "Zr2CoPd", "space_group": "Amm2", "property": "magnetic ground state among collinear orders", "method": {"name": "r²SCAN", "program": "dft", "known_error": "On metals of V to Ni other than oxides and halides in our tests, it told rightly whether a magnet has a net moment or is an antiferromagnet in 82 of 96, made strong magnets' net moments 14% too large on average, and gave moments to 13 of 22 that have no magnetic order. Its competing phases and elements may have used any of our builds. Put on one zero, their energies agreed within 0.13 meV per atom in nine of ten, but about one magnetic run in fifty ended in another state."}, "notes": ["The moments are spins alone, and a site's is that within a sphere whose radius is about 0.4 of its atom's shortest bond.", "A label such as Zr1 counts that element's sites, in the structure's order.", "r²SCAN puts the magnetic metals Cr, Fe and Co too low in energy beside many of their compounds, so one that has been made can seem unstable, most of all where that element is among its competing phases.", "Plain r²SCAN's moments in the antiferromagnetic metals that we tested were about right where the measured ones are large, but 1 to 2 μB too high where those are about 2 μB or less. Plain r²SCAN also gives moments, small or large, to many metals that have no magnetic order."], "caution": "Some of these results are doubtful; see the notes after them.", "values": {"magnetic_order": "antiferromagnetic", "kind_of_order_is_decided_in_this_method": true, "net_moment_μB_per_formula_unit": 0.0, "site_moments_μB": {"Zr1": [0.05, -0.05], "Zr2": [0.21, -0.21, 0.0], "Co": [1.12, -1.12]}, "list_of_orders": [{"order": "the ground state's order (spins opposed in none of the Co–Co pairs at 3.30 Å, half at 4.27 Å and all at 5.30 Å)", "energy_meV_per_magnetic_atom": -15.9}, {"order": "spins opposed in none of the Co–Co pairs at 3.30 Å, all at 4.27 Å and all at 5.30 Å", "energy_meV_per_magnetic_atom": -11.9}, {"order": "spins opposed in none of the Co–Co pairs at 3.30 Å, none at 4.27 Å and all at 5.30 Å", "energy_meV_per_magnetic_atom": -7.4}, {"order": "spins opposed in none of the Co–Co pairs at 3.30 Å, all at 4.27 Å and none at 5.30 Å", "energy_meV_per_magnetic_atom": -5.2}, {"order": "parallel spins on Co", "energy_meV_per_magnetic_atom": 0}, {"order": "spins opposed in all of the Co–Co pairs at 3.30 Å, none at 4.27 Å and half at 5.30 Å", "energy_meV_per_magnetic_atom": 48}]}, "structure": {"cell": {"a": 4.293, "b": 3.291, "c": 10.059}, "sites": [["Zr", "2a", 0, 0, 0], ["Zr", "2b", 0.5, 0, 0.2845], ["Co", "2a", 0, 0, 0.7362], ["Pd", "2b", 0.5, 0, 0.56]], "relaxed_in": "r²SCAN", "starting_structure": "a guess, made by putting other elements into another crystal's structure, and relaxing or resizing it with learned potentials"}, "ground_state": {"method": "r²SCAN", "program": "dft", "energy_above_hull_meV_per_atom": 65}, "notes_on_the_results": {"notes": ["By their coarse meshes of k-points, the list's energies can be several meV off.", "Another structure of this formula, one built by analogy with a form of Hf₂CoPd, in space group C2/m, lies 61 meV per atom below the crystal.", "Spins are parallel out to 3.29 Å, and opposed in half of the Co–Co pairs at 4.29 Å and in all at 5.29 Å.", "This is the lowest state found from 11 collinear starts. The list's distances and energies, per Co, are from rougher runs with fewer k-points, on the structure relaxed from parallel spins. With the two compared states relaxed and with the full k-points, this state lies 16.8 meV per Co below the state whose large Co spins are parallel. The list leaves out further states, from +35 up."]}}